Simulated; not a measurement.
{"formula": "PdS2", "space_group": "Pbca", "property": "the band gap as a Kohn–Sham gap plus an explicit derivative discontinuity", "method": {"name": "the GLLB-SC potential, starting from the crystal as relaxed in r²SCAN+rVV10", "program": "GPAW 26.7.0", "run_in": "GLLB-SC", "in_general": "Kuisma and colleagues' potential (2010) models exact exchange, and jumps when an electron is added. It runs self-consistently on the ground state's structure, in any antiferromagnetic order, without spin–orbit coupling. Against measured gaps (Tran and Blaha's list, 2017), at measured cells, ours err by 0.35 eV without bias for 29 common s–p semiconductors. They average 0.8 eV too high for 19 wide-gap insulators, and 0.9 too low for four copper(I) compounds. GPAW gives the levels and the discontinuity, and our own scripts find the band edges. Any check in JDFTx uses pseudopotentials from an atomic solver of our own, since it can't read GPAW's files."}, "values": {"band_gap_in_GLLB-SC_in_eV": 0.28, "excess_of_the_least_direct_gap_over_the_band_gap_in_GLLB-SC_in_eV": 0.91}, "structure": {"cell": {"a": 5.479, "b": 5.562, "c": 7.512}, "sites": [["Pd", "4a", 0, 0, 0], ["S", "8c", 0.1049, 0.1104, 0.4175]], "relaxed_in": "r²SCAN+rVV10", "starting_structure": "a measured one from the Crystallography Open Database"}, "notes_on_the_results": {"notes": ["Band gap in GLLB-SC, by GPAW, on the structure that r²SCAN+rVV10 gave: 0.28 eV, indirect, from Γ to a point near k = (0.4, 0.46, 0). The least direct gap is 1.18 eV, at a point near k = (0.26, 0, 0). Here k is in the reciprocal axes of the conventional cell.", "The Kohn–Sham levels lie 0.20 eV apart, and the derivative discontinuity raises the empty ones by 0.07 eV.", "Band gap in r²SCAN+rVV10 itself, by our DFT code in the ground state: 0.07 eV, indirect, from Γ to a point near k = (0.4, 0.46, 0)."]}, "run_times": {"this_calculation": ["GPAW, GLLB-SC ground state and band-edge search (12 atoms, 90 k-points): 2.9 min on 16 vCPUs (AMD EPYC)."]}}